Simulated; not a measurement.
{"formula": "BaZn2Si2O7", "space_group": "Cmcm", "property": "vacancy", "of": {"defect": "Zn vacancy", "charge": 0}, "method": {"name": "r²SCAN supercell, relaxed in a fixed cell", "program": "dft", "known_error": "In 25 pure metals the vacancy's energy was 0.3 eV from the measured one on average and up to 1.1 eV off, and five vacancies other than O's in compounds with a gap were 0.2 to 1.1 eV too low; no alloy or metallic compound was checked, and of magnetic compounds only two oxides, whose O vacancies were 0.3 and 0.9 eV too high."}, "notes": ["It is in a supercell of 72 atoms that repeats every 10.1 Å.", "In the compound the chemical potential of Zn is at most its element's, and wherever it is lower, the vacancy costs less by as much.", "Only the neutral defect was calculated, though in a crystal with a gap a charged one may cost less.", "The remaining notes are on the crystal's structure and ground state.", "The gap in r²SCAN is typically 20 to 30% too narrow, by our tests."], "caution": "Some of these results are doubtful; see the notes after them.", "structure": {"cell": {"a": 12.96, "b": 7.838, "c": 6.625}, "sites": [["Ba", "4c", 0, 0.2335, 0.25], ["Zn", "8e", 0.2747, 0, 0], ["Si", "8g", 0.1187, 0.7962, 0.25], ["O", "4c", 0, 0.881, 0.25], ["O", "8g", 0.1929, 0.9663, 0.25], ["O", "16h", 0.1317, 0.3104, 0.5445]], "relaxed_in": "r²SCAN", "starting_structure": "a calculated one from the Materials Project"}, "values": {"formation_energy_with_its_atom_put_in_its_element_eV": 7.25, "the_same_with_no_atom_moved_eV": 7.81, "element_as": "hcp Zn (space group P6_3/mmc)", "change_of_net_moment_muB": 2.0}, "ground_state": {"method": "r²SCAN", "program": "dft", "energy_above_hull_meV_per_atom": 0, "magnetic_order": "none"}, "notes_on_the_results": {"notes": ["Relaxing moves the nearest atoms: 4 O by 0.17 to 0.39 Å outwards. The distances that shorten by 0.4 Å or more, to under 3.6 Å, are 1 Ba–O from 4.19 to 2.80 Å, 1 Ba–Zn from 3.95 to 3.38 Å, 1 Ba–Si from 4.67 to 3.46 Å, 1 Ba–O from 4.19 to 3.08 Å, 1 O–Zn from 3.07 to 2.19 Å, 2 Ba–O from 4.19 to 3.46 Å and 1 more, which may include new bonds. One further Ba atom moves by 1.2 Å.", "The crystal's gap in r²SCAN is 4.02 eV, and the vacancy leaves 2.0 holes in the valence band or near it.", "Many real oxides, nitrides and halides trap a hole on one or two anions beside a cation's vacancy, and a functional without exact exchange tends to spread it. So such a vacancy's empty levels may lie much deeper in the gap, and nothing here shows that it is a shallow acceptor.", "Relaxed again without the vacancy, the supercell stays 0.17 eV above the undistorted crystal, so the vacancy is set against the undistorted one, with only 0.05 eV taken off for that. A learned potential (PET-OMat) gave DFT its first guess. It also pushed the atoms around this vacancy to look for other minima, and the lowest that it reached in that way led DFT to the form that counts. Such a search can miss a still lower one. Four further starting structures for DFT had a new bond between two of the vacancy's anions. Those gave no clearly lower form. Also relaxed: the same site from its first guess, 0.09 eV higher (its largest move is O's 0.29 Å); the same site from a starting structure with bonded anions, 0.59 eV higher (its largest move is O's 1.41 Å and its shortest new contact is O–O at 1.50 Å); the same site from a starting structure with bonded anions, 0.87 eV higher (its largest move is O's 0.80 Å and its shortest new contact is O–O at 1.51 Å); the same site from a starting structure with bonded anions, 0.89 eV higher; the same site from a starting structure with bonded anions, 1.10 eV higher.", "The remaining notes are on the crystal's structure and ground state.", "The crystal's relaxation began in space group Cmc2_1 with 24 atoms in the primitive cell, and ended within 0.03 Å of the higher symmetry of space group Cmcm."]}, "run_times": {"this_property": ["The learned potential PET-OMat, relaxations of a supercell with a vacancy (71 atoms, 1 defect position): 1.8 min on 16 vCPUs (AMD EPYC).", "r²SCAN relaxation in a fixed cell, 9 runs (9 k-points): from 28 s (71 atoms, 5 steps) to 76 s (71 atoms, spin-polarised, 7 steps) on 16 vCPUs, summing to 7.2 min.", "r²SCAN single point, 20 runs: from 24 s (71 atoms, 9 k-points, spin-polarised) to 1.9 min (71 atoms, 18 k-points, spin-polarised) on 16 vCPUs, summing to 16 min.", "r²SCAN single point, 2 runs (24 atoms): 13 s (3×3×3 k-mesh) and 24 s (54 k-points) on 4 vCPUs (AMD EPYC).", "Together these used 6.6 vCPU-hours.", "Its runs, timed or not, include those on the perfect crystal, but not any shared ones behind its element's energy."]}}